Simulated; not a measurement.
{"material": "amorphous SiO₂/largely crystalline HfO₂ with an oxide layer of 50% Ba and 50% Te", "family": "dipole layers between amorphous silica and largely crystalline hafnia", "design": {"dopant": "Te", "codopant": "Ba", "share": 50}, "added_cations_1e14_per_cm2": {"Ba": 3.63, "Te": 3.63}, "method": "Learned potentials made this structure. NEP89 quenched the two films, and PET-MAD relaxed them, and then, with every mass set to 25 u, melted the middle of the stack at 5000 K, held it at 3200 K for 4.5 ps, cooled it to 1400 K in 9 ps and then to 100 K, and relaxed it. r²SCAN at 500 eV (PAW, Γ point, dipole correction) then relaxed it for up to 12 steps, towards 0.12 eV/Å. Atoms tagged 0 stayed where the potentials put them, and those tagged 2 moved as one body. The undoped stacks' and crystalline oxides' values were calculated beforehand in the DFT code, with the same PAW files. A threshold shift is the vacuum step of a blank, which is the same stack with a layer of HfO₂, less this stack's.", "check_against_measurements": "This method missed its check: for six elements, differences between mean shifts were 0.32 V off, where 0.25 was allowed and predicting no change gives 0.44. That supports a large change's direction, and not its size. The other quantities are unchecked. No measured shift was compared for Ba. No measured shift was compared for Te.", "limits": "There is no silicon channel, gate metal or fixed charge, and the layer was put at the interface by hand. The potentials have no explicit long-range electrostatics. PET-MAD's energies favour large dipoles more than r²SCAN's do, so it probably exaggerates differences between layers. The slab's free faces can set its gap. The melt's height is fixed by an assumed volume for each oxide, which the added thickness mostly repeats.", "note": "This is one small glass. Its step scatters from glass to glass by 0.6 to 1.2 V, depending on the layer, so only the mean of many is a prediction. A state's shares are as the DFT code divides it among the atoms, and another division would give other shares.", "zero_of_the_shifts": "The blank only adds HfO₂ to HfO₂, which should shift nothing, yet its vacuum step lies 0.26 ± 0.05 V from that of the stack with no layer, for an unknown cause. So the zero of these shifts is unsure by about that much, and those from the blank were mostly more negative than the measured ones.", "threshold_shift_of_all_cells_V": {"mean": -1.042, "standard_error": 0.08, "cells": 127, "mean_from_the_stack_with_no_layer": -0.766}, "r2SCAN": {"vacuum_step_hafnia_less_silica_eV": -0.944, "slab_gap_eV": 3.99, "highest_filled_state_shares": {"O": 0.92, "Si": 0.0, "Hf": 0.06, "Ba": 0.0, "Te": 0.01}, "lowest_empty_state_shares": {"O": 0.47, "Si": 0.01, "Hf": 0.09, "Ba": 0.04, "Te": 0.4}, "threshold_shift_V": 0.147, "largest_force_left_eV_per_angstrom": 0.12, "dopants": {"Ba": {"effective_coordination_number": 5.29, "oxygen_bond_angstrom": 2.683, "share_of_its_oxygens_on_Si": 0.56, "share_of_its_oxygens_on_Hf": 0.39}, "Te": {"effective_coordination_number": 3.5, "oxygen_bond_angstrom": 1.933, "share_of_its_oxygens_on_Si": 0.21, "share_of_its_oxygens_on_Hf": 0.64}}, "Si_O_Si_bridges": 44, "oxygens_on_one_Si": 8, "O_O_bonds": 0}, "structure_from_the_learned_potentials": {"cell_angstrom": [10.5, 10.5, 30.0], "elements": "O Si O O Si O O O Si O O O Si Si O O Si O O Si Si Si O O O O O O O Si Si O O Si O Si Si O Si O O O O O O O Si O O Si O Si O Si O Si O O O Si O O O Si O O Si Si O O O O O O Hf O O Hf O Hf O Hf O O Hf O O O O O O Hf O O Hf Hf O O Hf O Hf O O O O O O Hf Hf Hf O Hf O Hf Hf O Hf O O O O Hf O O O Hf Hf O O Hf O O O Hf O O Hf O O O Hf O O O O O Ba Ba Ba O O O O Te O Te Ba O O Te Te O O O", "tags": "11101001111001111000000001101101110011010000100011111010011010010000101122212222121121212211212111112211211111222112112211221221122212111222122111111111111111111111", "positions_angstrom": [[0.531, 0.43, 15.251], [10.077, 1.601, 14.687], [5.963, 6.18, 9.284], [5.727, 4.44, 7.488], [4.033, 8.189, 11.817], [9.86, 3.636, 6.088], [4.069, 10.345, 7.826], [7.336, 8.137, 10.853], [0.967, 1.621, 12.022], [7.172, 4.143, 10.049], [4.82, 7.193, 12.789], [3.89, 1.062, 5.484], [5.192, 7.603, 6.272], [7.416, 0.641, 9.357], [0.981, 4.644, 10.01], [3.202, 5.781, 9.362], [1.576, 6.037, 9.436], [2.062, 2.992, 5.837], [9.553, 6.292, 6.246], [6.739, 4.906, 8.645], [4.602, 10.347, 6.281], [10.162, 10.208, 6.714], [0.714, 2.523, 8.024], [4.682, 3.587, 5.4], [3.867, 2.398, 7.743], [7.931, 9.448, 13.215], [2.21, 0.656, 12.347], [0.279, 1.008, 5.916], [8.625, 1.775, 9.105], [8.794, 7.689, 10.123], [3.622, 2.554, 6.123], [1.253, 5.613, 12.458], [4.684, 1.779, 12.562], [8.082, 9.425, 11.635], [6.201, 0.14, 6.449], [4.479, 6.776, 9.116], [1.045, 7.258, 12.151], [0.446, 1.468, 10.498], [4.22, 1.172, 8.768], [3.512, 1.13, 10.196], [7.399, 4.626, 5.512], [4.439, 8.884, 5.574], [8.222, 4.952, 7.959], [5.248, 6.187, 5.477], [5.902, 1.227, 9.07], [1.017, 6.368, 7.953], [5.783, 4.693, 5.895], [9.318, 7.638, 8.582], [0.06, 7.709, 13.308], [0.635, 4.381, 11.576], [4.4, 9.755, 11.992], [3.763, 0.732, 11.804], [10.239, 1.476, 13.063], [8.778, 4.847, 6.412], [9.532, 8.937, 10.937], [7.301, 9.563, 6.951], [8.658, 9.953, 6.173], [1.53, 3.148, 12.135], [1.054, 7.199, 10.476], [10.303, 7.266, 7.337], [7.543, 0.295, 10.942], [10.142, 0.188, 8.268], [4.367, 7.405, 7.642], [8.172, 4.789, 11.219], [7.586, 9.566, 8.554], [0.325, 8.695, 6.683], [10.347, 1.604, 9.035], [0.586, 2.57, 6.408], [8.519, 1.208, 15.076], [6.732, 8.081, 6.549], [8.882, 6.154, 10.646], [4.235, 7.907, 10.238], [8.785, 9.352, 22.586], [5.286, 6.629, 22.785], [1.786, 8.103, 24.171], [7.01, 6.444, 16.748], [3.528, 1.707, 24.594], [0.032, 0.266, 23.065], [5.279, 4.099, 22.588], [0.032, 5.515, 23.072], [5.656, 4.542, 18.265], [5.288, 8.102, 24.175], [3.489, 5.351, 20.939], [2.697, 9.656, 18.448], [7.034, 0.265, 23.072], [0.03, 3.044, 15.279], [7.032, 1.704, 24.6], [5.364, 9.626, 19.023], [0.036, 9.398, 24.538], [1.784, 6.628, 22.783], [6.082, 2.894, 14.951], [8.949, 4.24, 20.502], [1.782, 1.379, 22.779], [7.455, 7.874, 20.596], [8.78, 2.851, 24.176], [1.984, 9.747, 20.366], [1.58, 4.391, 19.294], [8.598, 10.432, 19.249], [6.227, 4.575, 16.359], [0.278, 10.354, 17.777], [1.78, 2.85, 24.172], [7.039, 9.398, 24.548], [8.672, 4.905, 18.624], [3.719, 0.174, 20.992], [3.535, 6.959, 24.594], [4.978, 5.377, 15.107], [1.827, 8.814, 16.083], [5.359, 1.198, 19.954], [7.418, 6.543, 18.701], [3.887, 8.002, 18.325], [0.032, 1.704, 24.596], [3.534, 5.515, 23.07], [8.785, 6.629, 22.784], [1.963, 3.044, 20.562], [1.841, 6.291, 20.022], [8.782, 1.382, 22.782], [9.205, 8.828, 20.212], [5.922, 0.123, 15.162], [3.538, 9.401, 24.546], [0.037, 6.956, 24.599], [1.67, 1.315, 19.577], [10.092, 1.186, 19.213], [5.291, 9.349, 22.59], [5.284, 1.378, 22.786], [6.616, 0.003, 21.006], [8.787, 8.102, 24.172], [7.033, 5.514, 23.073], [10.418, 5.516, 20.955], [0.056, 10.413, 20.933], [3.533, 0.265, 23.069], [7.023, 4.147, 24.549], [1.79, 9.35, 22.585], [4.754, 8.864, 16.632], [5.28, 2.853, 24.174], [2.509, 6.644, 18.167], [0.696, 8.052, 20.152], [5.64, 8.615, 20.723], [8.774, 4.101, 22.591], [7.037, 6.955, 24.6], [1.78, 4.1, 22.589], [5.324, 4.35, 20.23], [0.025, 4.147, 24.545], [3.529, 4.15, 24.546], [7.104, 5.288, 20.831], [9.543, 2.505, 17.791], [8.193, 4.171, 15.922], [4.768, 4.276, 12.682], [9.708, 8.773, 15.587], [7.061, 7.057, 13.844], [2.49, 8.006, 12.384], [5.476, 1.255, 17.803], [5.454, 7.04, 19.236], [9.556, 3.979, 11.645], [6.791, 1.4, 14.066], [7.246, 4.956, 12.502], [1.891, 0.037, 16.801], [3.06, 7.025, 14.871], [6.596, 2.743, 20.241], [3.978, 2.756, 20.253], [9.807, 4.089, 16.833], [6.145, 10.118, 17.126], [8.886, 7.82, 18.455], [10.229, 2.719, 20.592], [3.382, 8.078, 20.374]]}, "structure_after_r2SCAN": {"cell_angstrom": [10.5, 10.5, 30.0], "elements": "O Si O O Si O O O Si O O O Si Si O O Si O O Si Si Si O O O O O O O Si Si O O Si O Si Si O Si O O O O O O O Si O O Si O Si O Si O Si O O O Si O O O Si O O Si Si O O O O O O Hf O O Hf O Hf O Hf O O Hf O O O O O O Hf O O Hf Hf O O Hf O Hf O O O O O O Hf Hf Hf O Hf O Hf Hf O Hf O O O O Hf O O O Hf Hf O O Hf O O O Hf O O Hf O O O Hf O O O O O Ba Ba Ba O O O O Te O Te Ba O O Te Te O O O", "tags": "11101001111001111000000001101101110011010000100011111010011010010000101122212222121121212211212111112211211111222112112211221221122212111222122111111111111111111111", "positions_angstrom": [[0.593, 0.133, 15.044], [10.212, 1.36, 14.493], [5.965, 6.185, 9.288], [5.727, 4.44, 7.488], [3.892, 8.091, 11.798], [9.86, 3.636, 6.088], [4.069, 10.345, 7.826], [7.423, 8.12, 10.886], [1.072, 1.536, 11.944], [7.17, 4.174, 10.081], [4.588, 6.915, 12.626], [3.89, 1.062, 5.484], [5.192, 7.603, 6.272], [7.422, 0.648, 9.334], [1.025, 4.574, 9.973], [3.228, 5.732, 9.319], [1.601, 5.978, 9.404], [2.062, 2.992, 5.837], [9.553, 6.292, 6.246], [6.739, 4.906, 8.645], [4.602, 10.347, 6.281], [10.162, 10.208, 6.714], [0.714, 2.523, 8.024], [4.682, 3.587, 5.4], [3.867, 2.398, 7.743], [8.032, 9.539, 13.164], [2.342, 0.652, 12.373], [0.279, 1.008, 5.916], [8.642, 1.791, 9.12], [8.859, 7.678, 10.128], [3.622, 2.554, 6.123], [1.295, 5.549, 12.41], [4.907, 1.642, 12.463], [8.183, 9.441, 11.591], [6.201, 0.14, 6.449], [4.479, 6.776, 9.116], [0.995, 7.19, 12.087], [0.587, 1.4, 10.414], [4.22, 1.172, 8.768], [3.568, 1.053, 10.212], [7.399, 4.626, 5.512], [4.439, 8.884, 5.574], [8.222, 4.952, 7.959], [5.248, 6.187, 5.477], [5.915, 1.253, 9.054], [1.017, 6.368, 7.953], [5.783, 4.693, 5.895], [9.318, 7.638, 8.582], [-0.132, 7.528, 13.13], [0.664, 4.315, 11.536], [4.421, 9.61, 12.037], [3.883, 0.624, 11.805], [10.282, 1.259, 12.864], [8.778, 4.847, 6.412], [9.607, 8.966, 10.866], [7.301, 9.563, 6.951], [8.658, 9.953, 6.173], [1.55, 3.085, 12.102], [1.06, 7.131, 10.426], [10.303, 7.266, 7.337], [7.57, 0.28, 10.904], [10.142, 0.188, 8.268], [4.367, 7.405, 7.642], [8.23, 4.832, 11.227], [7.586, 9.566, 8.554], [0.325, 8.695, 6.683], [10.347, 1.604, 9.035], [0.586, 2.57, 6.408], [8.638, 1.165, 14.928], [6.732, 8.081, 6.549], [8.969, 6.13, 10.577], [4.144, 7.913, 10.201], [9.324, 9.092, 22.035], [5.824, 6.369, 22.234], [2.325, 7.843, 23.62], [7.464, 6.311, 16.345], [4.066, 1.447, 24.044], [0.571, 0.006, 22.514], [5.817, 3.839, 22.038], [0.571, 5.255, 22.521], [6.133, 4.294, 17.81], [5.826, 7.842, 23.625], [3.998, 5.103, 20.396], [3.278, 9.373, 17.797], [7.572, 0.005, 22.521], [0.38, 2.775, 14.952], [7.57, 1.444, 24.049], [5.904, 9.369, 18.426], [0.574, 9.138, 23.987], [2.322, 6.368, 22.232], [6.314, 2.882, 14.565], [9.475, 3.92, 19.97], [2.321, 1.119, 22.228], [7.934, 7.673, 20.073], [9.318, 2.591, 23.625], [2.517, 9.497, 19.728], [2.106, 4.146, 18.726], [9.118, 10.195, 18.755], [6.598, 4.465, 15.921], [0.862, 9.985, 17.472], [2.319, 2.591, 23.621], [7.577, 9.138, 23.997], [9.179, 4.706, 18.13], [4.281, -0.142, 20.424], [4.074, 6.699, 24.044], [5.163, 5.336, 14.921], [2.09, 8.466, 15.525], [5.912, 0.986, 19.457], [7.915, 6.323, 18.308], [4.47, 7.711, 17.713], [0.571, 1.444, 24.045], [4.072, 5.256, 22.519], [9.323, 6.369, 22.233], [2.49, 2.818, 20.023], [2.362, 6.059, 19.46], [9.321, 1.122, 22.232], [9.721, 8.604, 19.734], [6.013, 0.19, 14.795], [4.076, 9.141, 23.996], [0.575, 6.696, 24.048], [2.227, 1.085, 19.041], [10.628, 0.94, 18.735], [5.829, 9.089, 22.039], [5.822, 1.118, 22.235], [7.143, -0.241, 20.466], [9.325, 7.842, 23.622], [7.571, 5.254, 22.522], [10.941, 5.232, 20.406], [0.604, 10.159, 20.401], [4.071, 0.005, 22.518], [7.562, 3.887, 23.999], [2.328, 9.09, 22.034], [5.328, 8.595, 16.052], [5.818, 2.593, 23.624], [3.025, 6.399, 17.578], [1.222, 7.801, 19.606], [6.093, 8.4, 20.165], [9.313, 3.841, 22.041], [7.576, 6.695, 24.05], [2.319, 3.84, 22.038], [5.839, 4.11, 19.763], [0.564, 3.887, 23.995], [4.067, 3.89, 23.996], [7.655, 5.06, 20.294], [10.019, 2.367, 17.453], [8.573, 3.966, 15.538], [5.005, 4.204, 12.391], [9.847, 8.424, 15.483], [6.755, 7.32, 13.786], [2.356, 8.037, 12.369], [5.984, 1.091, 17.366], [5.933, 6.762, 18.779], [9.578, 3.943, 11.602], [7.04, 1.368, 13.723], [7.35, 5.097, 12.517], [2.27, -0.334, 16.221], [2.824, 6.22, 14.749], [7.161, 2.524, 19.759], [4.519, 2.51, 19.782], [10.184, 3.925, 16.415], [6.579, 9.994, 16.563], [9.423, 7.55, 18.004], [10.805, 2.446, 20.149], [3.877, 7.824, 19.757]]}, "run_times": ["melt and quench of 2 cells with the learned potential PET-MAD, 64 runs (164 atoms): 2,436 to 5,922 s each on 4 vCPUs (AMD EPYC, Intel Xeon).", "r²SCAN relaxation, 127 runs (164 atoms): 134 to 1,048 s each on 16 vCPUs (AMD EPYC, Intel Xeon).", "HSE06 single point, 4 runs (164 atoms): 400 to 877 s each on 16 vCPUs (AMD EPYC, Intel Xeon)."]}